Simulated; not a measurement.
{"formula": "Ni2GeSe3", "space_group": "Imm2", "property": "plasma frequency and Fermi velocity", "method": {"name": "r²SCAN", "program": "The DFT code and BoltzTraP2 26.3.1", "known_error": "In our tests on 28 metals, its plasma frequencies missed the measured ones by 13% in the median and were mostly too high, most of all in the magnets Fe and FeSn, at 1.7 and 2.6 times the measured."}, "notes": ["BoltzTraP2 interpolated the bands from 1017 irreducible k-points. The sums over the Fermi surface are at 300 K, without spin–orbit coupling. The plasma frequency is Drude's, unscreened. All electrons are taken to have one mean free path λ, which isn't calculated. Correlations that make electrons heavier are left out.", "These are the figures of the magnetic order that is given, and can change much with that order.", "The remaining notes are on the crystal's structure and ground state.", "Without a U, r²SCAN can turn an insulating sulfide or selenide with moments into a metal, as r²SCAN did GaV₄S₈ in our tests, though most such metals had no gap in HSE06 either."], "caution": "The crystal's structure or ground state is in some doubt; see the notes after the results.", "values": {"plasma_frequency_eV": 2.8, "rms_fermi_velocity_1e5_m_per_s": 3.27, "resistivity_times_mean_free_path_1e-16_ohm_m2": 22.1, "lowest_plasma_frequency_eV": 2.17, "highest_plasma_frequency_eV": 3.53, "resistivity_times_mean_free_path_along_best_axis_1e-16_ohm_m2": 14.7, "resistivity_times_mean_free_path_along_worst_axis_1e-16_ohm_m2": 38.0}, "structure": {"cell": {"a": 3.846, "b": 11.54, "c": 5.512}, "sites": [["Ni", "4d", 0, 0.3344, 0], ["Ge", "2a", 0, 0, 0.0327], ["Se", "2b", 0, 0.5, 0.2327], ["Se", "4d", 0, 0.1814, 0.2719]], "relaxed_in": "r²SCAN", "starting_structure": "a calculated one from the Alexandria database"}, "ground_state": {"method": "r²SCAN", "program": "dft", "energy_above_hull_meV_per_atom": 137, "magnetic_order": "antiferromagnetic", "kind_of_order_is_decided_in_this_method": false}, "notes_on_the_results": {"notes": ["The plasma frequency is 3.53 eV along a, 2.52 along b and 2.17 along c, with a root mean square of 2.80. On their own k-mesh, these sums have 0.57 states per eV and atom at the Fermi level.", "The resistivity times λ is 14.7 × 10⁻¹⁶ Ω m² along a, 24.2 along b and 38.0 along c, with a harmonic mean of 22.1.", "The remaining notes are on the crystal's structure and ground state.", "The magnetic order is undecided, since the lowest states are too close to rank with confidence. Only some starts reach its moments, and DFT often gives such a metal moments that the real one lacks, so this one's may not be real."]}, "run_times": {"this_property": ["r²SCAN single point with band energies, 8 runs (12 atoms, 480 k-points, spin-polarised): from 68 s (bands at 165 k-points) to 2.3 min (bands at 64 k-points) on 16 vCPUs, summing to 16 min.", "BoltzTraP2, band interpolation and Boltzmann transport, 4 runs (12 atoms): from 4 s (18 bands, 165 irreducible k-points) to 9 s (18 bands, 1,017 irreducible k-points) on 4 vCPUs, summing to 23 s.", "Together these used 4.2 vCPU-hours."]}}